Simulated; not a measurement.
{"formula": "In2AlAs3", "space_group": "I-4m2", "property": "point defect", "of": {"defect": "As on In's site"}, "method": {"name": "HSE06 supercell at one k-point, with the atoms held where r²SCAN+rVV10 left them after a search in PBEsol, and corrected for its size", "program": "VASP 6.6.1, with our DFT code for the band gap and the permittivities, our DFT code for the step to the valence-band top, and pydefect 0.10.1 for the correction", "known_error": "This sort of defect wasn't checked systematically, but donors' levels deeper than 0.1 eV were 0.3 eV from measured ones on average, and anion vacancies' 0.5 eV. Any check of this hybrid's levels against measurement, here or in the notes, used r²SCAN's step from the supercell's highest filled level to the valence-band top. None was repeated with the hybrid's own step, which is used here. That step is calculated in our DFT code, and is taken to be the same in VASP."}, "notes": ["Charges from +2 to −4 were calculated, in a supercell of 54 atoms whose images lie 12.6 Å apart. There, at one mean-value k-point, away from Γ, VASP relaxed 30 defect structures with PBEsol, and then, with r²SCAN+rVV10, the best at each charge that the defect held. A relaxation stops, often at its first step in the second functional, once it is predicted to gain under 4 meV more in the first or 8 meV in the second, and that gain is counted. One that runs out of steps may have up to 50 meV left. The size correction (after Kumagai and Oba) uses a static permittivity of 12.9 to 13.2 by axis.", "Only the nearest neighbours are listed, so longer bonds may be left out."], "caution": "Some of these results are doubtful; see the notes after them.", "values": {"host_band_gap_eV": 1.12, "stable_charges": [2, 1, 0], "transition_levels": [{"charges": "+2/+1", "above_valence_band_eV": 0.22, "below_conduction_band_eV": 0.9}, {"charges": "+1/0", "above_valence_band_eV": 0.6, "below_conduction_band_eV": 0.52}]}, "structure": {"cell": {"a": 4.196, "c": 17.837}, "sites": [["In", "4e", 0, 0, 0.3374], ["Al", "2a", 0, 0, 0], ["As", "2c", 0, 0.5, 0.25], ["As", "4f", 0, 0.5, 0.5742]], "relaxed_in": "r²SCAN+rVV10", "starting_structure": "a calculated one, made by putting other elements into a structure from the Materials Project or the Crystallography Open Database and relaxing it with the learned potential PET-OMat"}, "ground_state": {"method": "r²SCAN+rVV10", "program": "our DFT code", "energy_above_hull_meV_per_atom": 13, "magnetic_order": "none"}, "notes_on_the_results": {"notes": ["VASP then ran HSE06 on four of the defect's structures and on the perfect cell, with the atoms held. Those are the states that were stable in r²SCAN or might become so, and the hybrid hasn't tested any other charge. The valence-band top is the perfect cell's highest level, moved by HSE06's own step from its k-point to the true top, and the gap of 1.1 eV is HSE06's by our DFT code. The step from the perfect cell's highest filled level to the valence-band top is 0.24 eV, by two HSE06 runs in our DFT code on r²SCAN+rVV10's structures: the perfect supercell at its one k-point, and the crystal's own cell on a k-mesh. Having only one k-point shifts that level, usually downwards through the exact exchange, and counting the step from it cancels that error.", "As the Fermi level rises through the gap, the defect's charge goes from +2 to +1, then 0. (+2/+1) lies 0.22 eV above the valence-band top and 0.90 eV below the conduction-band bottom. (+1/0) lies 0.60 eV above the valence-band top and 0.52 eV below the conduction-band bottom. No negative state was found to be stable in the gap.", "Counting from the valence-band top, the study from r²SCAN+rVV10's energies, in the same gap, has (+2/+1) at 0.11 eV; (+1/0) at 0.52 eV.", "At a charge of +2, it has 4 As at 2.48 to 2.53 Å, where In had 4 As at 2.62 Å. At a charge of +1, with one unpaired electron and 76% of the atoms' spin on five As, it has 4 As at 2.52 to 2.58 Å, where In had 4 As at 2.62 Å. At a charge of 0, it has 4 As at 2.55 to 2.66 Å, where In had 4 As at 2.62 Å.", "That near the valence-band top, and at so high a charge, (+2/+1) may not lie in the gap at all, given the error of the correction for the cell's size.", "The remaining notes are on the crystal's structure and ground state.", "At its size, the gap in r²SCAN+rVV10 is typically 20 to 40% too narrow, by our tests, and can be under half the real one."]}, "run_times": {"this_property": ["Our DFT code, r²SCAN single point, 2 runs (6 atoms): 9 s (243 k-points) and 10 s (64 k-points) on 4 vCPUs (AMD EPYC).", "Our DFT code, r²SCAN single point with band energies, 2 runs (6 atoms, 144 k-points): 7 s (bands at 3 k-points) and 16 s (bands at 87 k-points) on 4 vCPUs (AMD EPYC).", "Our DFT code, HSE06 single point (6 atoms, 147 k-points): 22 s on 16 vCPUs (AMD EPYC 9R45).", "Our DFT code, r²SCAN single point with band energies (6 atoms, 147 k-points, bands at 4 k-points): 6 s on 4 vCPUs (AMD EPYC 9R45).", "Our DFT code, r²SCAN DFPT Γ-point phonons, permittivity and Born charges with their ground state (6 atoms, 144 k-points, 576-point k-mesh for the density and further k-points of its own for the field's response): 3.1 min on 4 vCPUs (Intel Xeon 6975P-C).", "pydefect, finite-size charge corrections, 34 runs: 2 to 4 s each on 4 vCPUs (AMD EPYC), summing to 98 s.", "Our DFT code, HSE06 single point of the perfect supercell for the step to the valence-band top (54 atoms, 1 k-point): 28 s on 16 vCPUs (Intel Xeon).", "Our DFT code, HSE06 single point with band edges for the step to the valence-band top (6 atoms, 108 k-points): 16 s on 16 vCPUs (Intel Xeon).", "Its runs, timed or not, include those on the perfect crystal, and the semilocal search for the defect's structures."]}}